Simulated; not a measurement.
{"formula": "Ta2O3(SO3)2", "space_group": "P2_1/c", "property": "spin–orbit splittings at the band edges", "method": {"name": "r²SCAN with spin–orbit coupling", "program": "dft", "known_error": "In our tests on 11 semiconductors with no atom heavier than tellurium, r²SCAN's split-off energies were typically 5% under the measured ones (in Carrier and Wei, arXiv:cond-mat/0403409), while its gaps are usually too narrow, and its spin splittings have had only one test against measurement (Sakano et al., arXiv:1205.3005)."}, "notes": ["The bands, and so the gap, were made self-consistent with spin–orbit coupling, with no atom moved.", "The crystal has an inversion, which with time reversal keeps every level twofold, so no band's spins are split.", "Coordinates of k are in the reciprocal axes of the conventional cell.", "The remaining notes are on the crystal's structure and ground state.", "The gap in r²SCAN is typically 20 to 30% too narrow, by our tests."], "structure": {"cell": {"a": 7.218, "b": 7.39, "c": 14.059, "beta": 103.8}, "sites": [["Ta", "4e", 0.0543, 0.2046, 0.9309], ["Ta", "4e", 0.3756, 0.0014, 0.6045], ["S", "4e", 0.1539, 0.6027, 0.81], ["S", "4e", 0.4351, 0.0714, 0.8416], ["O", "2a", 0, 0, 0], ["O", "2d", 0.5, 0, 0.5], ["O", "4e", 0.0862, 0.5875, 0.6979], ["O", "4e", 0.1258, 0.0901, 0.3449], ["O", "4e", 0.1626, 0.6594, 0.06], ["O", "4e", 0.2235, 0.1988, 0.5451], ["O", "4e", 0.2887, 0.065, 0.9035], ["O", "4e", 0.3106, 0.0436, 0.7352], ["O", "4e", 0.3711, 0.6242, 0.8225], ["O", "4e", 0.4862, 0.2288, 0.3389]], "relaxed_in": "r²SCAN", "starting_structure": "a guess, made by putting other elements into another crystal's structure, and relaxing or resizing it with learned potentials"}, "values": {"r²SCAN_gap_without_the_coupling_eV": 3.0, "r²SCAN_gap_with_the_coupling_eV": 2.9, "valence_top_at": "near k = (0.08, 0.42, −0.33)", "conduction_bottom_at": "Γ", "valence_spin_splitting_meV": 0, "valence_spin_splitting_coefficient_α_eV_Å": 0, "conduction_spin_splitting_meV": 0, "conduction_spin_splitting_coefficient_α_eV_Å": 0}, "ground_state": {"method": "r²SCAN", "program": "dft", "energy_above_hull_meV_per_atom": 0, "magnetic_order": "none"}, "notes_on_the_results": {"notes": ["Without the coupling, the conduction edge at Γ has three levels within 116 meV. With it, the second pair of levels there lies 87 meV higher than the first, and the third 158 meV higher. The closest fit to one threefold level has a split-off energy of 94 meV. That doesn't count as a value, since without the coupling another level lies only 74 meV beyond them, and may be among those pairs.", "Without the coupling, the valence edge isn't a threefold level that lies clear of the other bands, so it gets no split-off energy."]}, "run_times": {"this_property": ["r²SCAN+SOC single point with band energies (52 atoms, 18 k-points, with a search for the band edges over many further k-points): 55 s on 16 vCPUs (AMD EPYC)."]}}